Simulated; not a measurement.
{"formula": "BaPdSn", "space_group": "P2_13", "property": "relaxed structure and formation energy", "method": {"name": "r²SCAN", "program": "dft", "known_error": "On alloys and other crystals with few anions or none in our tests, it missed measured formation enthalpies by 0.05 eV per atom and volumes by 1.5% on average. Its competing phases and elements may have used any of our builds. Put on one zero, their energies agreed within 0.13 meV per atom in nine of ten, but about one magnetic run in fifty ended in another state."}, "notes": ["A learned potential took the relaxation's first steps, and DFT finished it. No distortion of lower symmetry was looked for, except any that an order of spins or orbitals brings, so the crystal may be unstable against one.", "The values with spin–orbit coupling rest on a further run, with no atom moved. All the others leave it out.", "The hull is built from a list of measured and predicted phases of these elements, in the same method. Most of those were relaxed by a learned potential and then loosely by DFT, which in a few left the potential's cell as it was.", "In our tests the cohesive energies of 22 transition metals missed by 0.4 eV per atom on average, and a compound carries its elements' errors in proportion.", "The states at the Fermi level are averaged over about 0.1 eV.", "The formation energy is relative to bcc Ba, fcc Pd (ferromagnetic in r²SCAN, unlike the real metal; the moments lower that metal by about 10 meV per Pd atom) and grey Sn.", "r²SCAN puts grey tin, the reference for Sn, about 0.1 eV per atom too far below white tin, the metal (against the real difference in Mehl et al., arXiv:2010.07168). So a metal's formation energy can be about 0.1 eV too high for each Sn atom, as our fit to measured intermetallics also finds, with a wide scatter. That changes its energy above the hull only where elemental Sn is a competing phase."], "values": {"formation_energy_eV_per_atom": -0.814, "energy_above_hull_meV_per_atom": 17, "cohesive_energy_eV_per_atom": 3.95, "band_gap_eV": 0.0, "states_at_fermi_level_per_eV_per_atom": 0.22, "unenhanced_sommerfeld_coefficient_mJ_per_K2_per_mol_of_atoms": 0.52, "density_g_per_cm3": 6.57, "volume_Å3_per_atom": 30.55, "magnetic_order": "none", "formation_energy_with_spin_orbit_eV_per_atom": -0.812, "band_gap_with_spin_orbit_eV": 0.0, "states_at_fermi_level_with_spin_orbit_per_eV_per_atom": 0.22, "dimensions_of_bonding": 3, "is_polar": false, "nearest_neighbours_Å": {"Pd–Sn": 2.59, "Ba–Pd": 3.29}, "neighbours": {"Ba": "4 Pd (1 at 3.29 and 3 at 3.56 Å) and 7 Sn (3 at 3.75, 1 at 3.87 and 3 at 3.90 Å)", "Pd": "3 Sn at 2.59 Å and 4 Ba (1 at 3.29 and 3 at 3.56 Å)", "Sn": "3 Pd at 2.59 Å and 7 Ba (3 at 3.75, 1 at 3.87 and 3 at 3.90 Å)"}, "lowest_mixture_of_other_formulas": [{"formula": "BaPd2Sn", "space_group": "Pmmn", "share_of_atoms": 0.667, "formation_energy_eV_per_atom": -0.755, "structure_is_from": "Alexandria"}, {"formula": "BaSn", "space_group": "Cmcm", "share_of_atoms": 0.333, "formation_energy_eV_per_atom": -0.846, "structure_is_from": "the Materials Project"}], "energy_above_that_mixture_meV_per_atom": -28}, "structure": {"cell": {"a": 7.157}, "sites": [["Ba", "4a", 0.0996, 0.0996, 0.0996], ["Pd", "4a", 0.834, 0.834, 0.834], ["Sn", "4a", 0.4116, 0.4116, 0.4116]], "relaxed_in": "r²SCAN", "before_relaxation": {"source": "a calculated one from the Open Quantum Materials Database", "space_group": "P2_13", "cell": {"a": 7.193}, "sites": [["Ba", "4a", 0.1009, 0.1009, 0.1009], ["Pd", "4a", 0.8313, 0.8313, 0.8313], ["Sn", "4a", 0.4124, 0.4124, 0.4124]]}}, "notes_on_the_results": {"notes": ["The crystal lies 17 meV per atom above another structure of this formula, one from OQMD in space group P2_1/c. That structure has a formation energy of −0.830 eV per atom and 29.3 Å³ per atom, and is listed with 12 atoms in its primitive cell. On its own mesh of k-points, that structure's gap is zero in r²SCAN.", "The relaxed crystal is itself among the listed phases, one built by analogy with a form of BaPdSi.", "No lower state came from starting with parallel spins.", "It has no gap, as the valence and conduction bands overlap, by at least 0.67 eV.", "With spin–orbit coupling it has no gap, as the valence and conduction bands overlap by at least 0.66 eV. Without it there is none, as they overlap by at least 0.67 eV. The two overlaps come from different k-points, so a change in them needn't all be the coupling's."]}, "run_times": {"relaxation_and_ground_state": ["The learned potential PET-MAD, first guess at the structure, which DFT may not use (12 atoms): 10 s on 4 vCPUs (Intel Xeon).", "r²SCAN single point, 5 runs (12 atoms): from 15 s (5×5×5 k-mesh, spin-polarised, light settings) to 41 s (250 k-points) on 4 vCPUs, summing to 2.0 min.", "r²SCAN relaxation (12 atoms, 108 k-points, 4 steps): 10 s on 16 vCPUs (Intel Xeon).", "r²SCAN single point with band energies, 2 runs (12 atoms, 128 k-points): 18 s (bands at 65 k-points) and 28 s (bands at 121 k-points) on 16 vCPUs (Intel Xeon).", "r²SCAN single point with band energies, 2 runs (12 atoms, 128 k-points): 13 s (bands at 9 k-points) and 34 s (bands at 15 k-points) on 4 vCPUs.", "r²SCAN single point with density of states (12 atoms, 54 k-points, 432-point k-mesh for the density of states): 13 s on 4 vCPUs (AMD EPYC).", "r²SCAN+SOC single point with density of states (12 atoms, 54 k-points, 432-point k-mesh for the density of states): 33 s on 16 vCPUs (Intel Xeon).", "r²SCAN+SOC single point with band energies, 2 runs (12 atoms, 54 k-points, bands at 9 k-points): 15 to 29 s each on 16 vCPUs (Intel Xeon).", "Together these used 48 vCPU-minutes."]}}